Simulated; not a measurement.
{"formula": "TaPdAu2", "space_group": "P2_1/m", "property": "electric field gradients and quadrupole couplings", "method": {"name": "r²SCAN", "program": "our DFT code", "known_error": "These runs use our DFT code's usual PAW data, as the ground state did."}, "notes": ["The gradients are for atoms at rest. Vzz is the tensor's principal value of largest size. A coupling is the size of eQVzz/h, for the isotope's tabulated quadrupole moment Q (Stone, IAEA, INDC(NDS)-0833, 2021). A site's number counts its element's sites in the structure's order.", "Spin–orbit coupling is left out, which can move the gradients at and beside Ta and Au. In our tests it moved some heavy elements' by next to nothing, and Bi's in Bi₂Se₃ by over half.", "The gradients are those of the magnetic state, whose order, uneven filling of the orbitals or slight distortion can give a site a gradient or an asymmetry that the structure's symmetry forbids. Where it makes a site's atoms differ, the largest is given. An NQR line leaves out the hyperfine field of that order, which would split it."], "caution": "Some of these results are doubtful; see the notes after them.", "structure": {"cell": {"a": 6.121, "b": 3.726, "c": 6.57, "beta": 115.96}, "sites": [["Ta", "2e", 0.2046, 0.25, 0.1206], ["Pd", "2e", 0.6815, 0.25, 0.1096], ["Au", "2e", 0.4285, 0.25, 0.6203], ["Au", "2e", 0.9487, 0.25, 0.6442]], "relaxed_in": "r²SCAN", "starting_structure": "a calculated one from the Alexandria database"}, "values": {"sites": {"Ta": {"Vzz_1e21_V_per_m2": 8.02, "asymmetry": 0.55, "isotope": "181Ta", "quadrupole_coupling_size_MHz": 615, "highest_NQR_line_MHz": 127}, "Pd": {"Vzz_1e21_V_per_m2": -4.92, "asymmetry": 0.6, "isotope": "105Pd", "quadrupole_coupling_size_MHz": 78.5, "highest_NQR_line_MHz": 22.2}, "Au1": {"Vzz_1e21_V_per_m2": -5.69, "asymmetry": 0.16, "Vzz_axis": "at 48° to its shortest bond (to Au)", "isotope": "197Au", "quadrupole_coupling_size_MHz": 75.2, "highest_NQR_line_MHz": 37.8}, "Au2": {"Vzz_1e21_V_per_m2": 4.59, "asymmetry": 0.89, "Vzz_axis": "along b", "isotope": "197Au", "quadrupole_coupling_size_MHz": 60.7, "highest_NQR_line_MHz": 34.2}}}, "ground_state": {"method": "r²SCAN", "program": "our DFT code", "energy_above_hull_meV_per_atom": 80, "magnetic_order": "antiferromagnetic", "kind_of_order_is_decided_in_this_method": false}, "notes_on_the_results": {"notes": ["By Löwdin's projections in our DFT code, Au1's d orbitals hold 9.63 electrons, and dxy + dx²−y² − (dxz + dyz)/2 − dz² is +0.02, with z along the axis of Vzz; Au2's d orbitals hold 9.63 electrons, and dxy + dx²−y² − (dxz + dyz)/2 − dz² is +0.02, with z along the axis of Vzz. These counts move charge from anions to cations, so they compare only between sites with like neighbours, and to about 0.03 electron. A positive imbalance makes Vzz more positive, but uneven p orbitals, which aren't counted, often outweigh it.", "The gradient at Pd is what is left of large parts that cancel. In our repeats of gradients over 0.3 × 10²¹ V/m² that passed our other checks, our DFT code's and VASP's sizes differed by over a quarter at 3 of 36 sites of Pd.", "The gradient at Au1 and Au2 is less sure than the known error says. Those of linear gold(I) were 11 to 38% too small, and those of square-planar gold(III) up to 1.9 mm/s off, most of all where the measured one is near zero.", "At Ta and Pd, a coarser mesh of k-points may change the gradient by up to a quarter, or by 0.04 × 10²¹ V/m² where it is small.", "Where the asymmetry is near 1, Vzz's sign and axis say little.", "The remaining notes are on the crystal's structure and ground state.", "The magnetic order is undecided, since the lowest states are too close to rank with confidence. DFT often gives a metal weak moments that the real one lacks, so this one's may not be real."]}, "run_times": {"this_property": ["Our DFT code, r²SCAN single point with electric field gradients (16 atoms, 728 k-points, spin-polarised): 4.0 min on 16 vCPUs (Intel Xeon).", "Our DFT code, r²SCAN single point with electric field gradients on a coarser k-mesh as a check (16 atoms, 324 k-points, spin-polarised): 1.9 min on 16 vCPUs (Intel Xeon).", "Our DFT code, r²SCAN single point (16 atoms, 336 k-points, spin-polarised): 2.0 min on 16 vCPUs (AMD EPYC).", "Together these used 2.1 vCPU-hours."]}}